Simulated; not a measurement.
{"title": "Infrared bands before and after a step. First ligand exchange, on α-cristobalite SiO₂(101) with 4.9 single silanols per nm²: Ru(EtCp)(dmpd) binds at O–H and loses EtCp as EtCpH", "sort": "first ligand exchange", "process": "Steps of this sort occur in a precursor's half-cycle of atomic layer deposition. These molecules and this surface are one of many combinations that were calculated for comparison, and need not be a working process.", "equation": "O–H* + Ru(EtCp)(dmpd) → O–Ru(dmpd)* + EtCpH", "notation": "A star marks what is bound to the surface. EtCp is ethylcyclopentadienyl and dmpd is 2,4-dimethylpentadienyl.", "surface": "α-cristobalite SiO₂(101) with 4.9 single silanols per nm²", "molecules": ["Ru(EtCp)(dmpd), (2,4-dimethylpentadienyl)(ethylcyclopentadienyl)ruthenium (DER)", "EtCpH, 1-ethylcyclopentadiene"], "series": [{"series": "on α-cristobalite SiO₂(101) with 4.9 single silanols per nm²: a precursor of Ru binds at O–H and loses EtCp as EtCpH", "what_changes": "the rest of the precursor", "here": "Ru(EtCp)(dmpd)"}, {"series": "on α-cristobalite SiO₂(101) with 4.9 single silanols per nm²: Ru(EtCp)(dmpd) binds at O–H and loses L as HL", "what_changes": "which ligand L reacts", "here": "EtCp"}], "method": {"structures": "The slab was cut from the bulk crystal, with two sheets of tetrahedra. Its lowest layers are held at the bulk's places, and their cut bonds are capped with H. Its top was annealed with the learned potential PET-MAD-S 1.6, and r²SCAN+rVV10 then chose among several forms. The cell has r²SCAN+rVV10's own lattice constants. A learned potential (or in a few steps a rule) proposed the step's product, and r²SCAN+rVV10 in our DFT code relaxed it and the surface before the step. Lower forms may exist. The periodic cell is 12.86 by 12.86 Å at 99°, with about 10 Å of vacuum along z. For this record each method relaxed all but the 40 held atoms again, in that same cell, by our quasi-Newton optimiser on VASP's forces, to 0.015 eV/Å unless a doubt says otherwise.", "dft": "Plane-wave PAW DFT in VASP 6.6.1, with a cutoff of 520 eV, the Γ point alone, Gaussian smearing of 0.01 eV, a dipole correction, and no spin unless a note says so. A value is r²SCAN+rVV10's unless it names another method.", "vibrations": "Each method's force constants are from central differences of its forces, at ±0.03 Å, or ±0.015 Å for an H on C, N, O, F or another H. Only the atoms whose positions are listed move: the added and the reacting groups, some other groups whose bond to H the step stretches, shortens or turns, and some of the atoms that hold them. The others are held in place, and atoms that a translation of the slab relates share their constants.", "bands": "A band gathers nearby modes with one assignment, and gives their summed intensity and their mean wavenumber, weighted by the intensities of r²SCAN+rVV10's modes. Another method's modes, and those with every moving H replaced by D, are matched by overlap, and left out where that is poor. Modes under 300 cm⁻¹ aren't given, nor the slab's own, nor most that are dark because like groups move out of phase. A band's coupling is the kinetic energy that the held neighbours would have as free masses, as a share of its own. It's stated from 4%, where the band is less sure, and the band is left out from 8%, or from 30% for a ligand's own motion. Some that are given still lie among the slab's own phonons, and would mix with them.", "assignments": "Our code makes the assignments, by each bond's share of the potential energy and the bends' kinetic energies. Shares are rough for bends, and for bonds in a ring or a bridge, so a name with a share under half is unsure too. “On” lists a group's bonded neighbours, and a dash says nothing of a bond's order. Symmetric and antisymmetric compare a bridge's bonds to like atoms, and otherwise the like bonds of the atom that is named first. A skeletal bend changes the directions of the named atom's bonds to heavy atoms. Its share is scaled down above 1100 cm⁻¹, where such motion is mostly recoil. A group is called hydrogen-bonded if its H points towards a C, N, O or F within 2.2 Å, and weakly so within 2.6 Å. Those limits are 2.3 and 2.9 Å for a heavier chalcogen or halogen, and 1.8 and 2.05 Å for a hydride. An adsorbate's late transition metal has a heavier halogen's limits, and counts ahead of a C, if the bond to H points within 30° of it. A force constant is the Cartesian one between the bond's two atoms, along the bond, and not a valence one.", "intensities": "An intensity is the usual double-harmonic one, per mole of cells, for only the named directions of the field. The normal one is from the slope of the whole cell's dipole, so it includes the slab's screening, and is that for a field in the vacuum. That slope is found from the forces in fields of ±0.1 V/Å in PBEsol, and otherwise from the displacements. The in-plane one sums both directions, from PBEsol's Born charges by perturbation theory, with no dipole correction. These are rough on so few k-points, and what their sum misses zero by is taken off the slab's own heavy atoms. ", "anharmonicity": "“With anharmonicity” is an estimate for stretches of H, which takes each bond as a Morse oscillator whose exponent is from DFT's forces at ±0.06 Å, with one exponent for all of a carbon's H. It's rough for hydrogen-bonded groups."}, "known_errors": ["Against 27 measured bands of groups on oxides and nitrides, mostly as powders or films, r²SCAN+rVV10's wavenumbers (with anharmonicity for stretches of H, and otherwise harmonic) are a median 1.5% off, or 27 cm⁻¹, with 11 too high. 25 are within 6%, and the worst is 9% off. Of 24 differences of 20 cm⁻¹ or more between like bands, 19 have the right sign, and their median error is 60%. 2 more measured bands couldn't be matched with a calculated one. 1 hadn't finished, and couldn't turn the verdict. That missed our marks, which were a median of 2.5%, nine in ten within 6%, four signs in five, and differences to 50%.", "Intensities weren't checked on surfaces. In 21 measured bands of 8 small gases, r²SCAN+rVV10's are a median 18% off, and lie between 0.7 and 1.6 times the measured ones, which are themselves unsure by 10 to 20%.", "The former's intensities of over 10 km/mol changed by a median of under 1% (at most 87%).", "The former's intensities of over 10 km/mol changed by a median 3% (at most 25%).", "Wavenumbers are unscaled, and are for this one structure at rest, with its periodic images moving in phase. Overtones, Fermi resonances, line widths, temperature, other conformers and sites, and coupling to groups that are held are all left out."], "before_the_step": {"moving_atoms": "Si₃H₃O₃", "modes_given": "9 of 27", "bands": [{"assignment": "O–H stretch of weakly hydrogen-bonded OH on Si", "at": "O105 O106", "modes": 2, "harmonic_per_cm": {"r²SCAN+rVV10": 3773, "rev-vdW-DF2": 3622, "PBEsol": 3588}, "with_anharmonicity_per_cm": 3582, "harmonic_with_D_per_cm": 2747, "normal_intensity_km_per_mol": {"r²SCAN+rVV10": 8.9, "rev-vdW-DF2": 6.0, "PBEsol": 3.4}, "bond_Å": {"r²SCAN+rVV10": 0.964, "rev-vdW-DF2": 0.976, "PBEsol": 0.979}, "force_constant_eV_per_Å2": 48.9, "hydrogen_bond": "2.55 Å from H to O"}, {"assignment": "O–H stretch of weakly hydrogen-bonded OH on Si", "at": "O98", "modes": 1, "harmonic_per_cm": {"r²SCAN+rVV10": 3697, "rev-vdW-DF2": 3540, "PBEsol": 3493}, "with_anharmonicity_per_cm": 3500, "harmonic_with_D_per_cm": 2693, "bond_Å": {"r²SCAN+rVV10": 0.968, "rev-vdW-DF2": 0.981, "PBEsol": 0.984}, "force_constant_eV_per_Å2": 47.1, "hydrogen_bond": "2.30 Å from H to O"}, {"assignment": "bend of OH on Si", "at": "O98", "share_percent": 61, "mixed_with": "Si–O stretch of OH on Si (21%); motion of the slab's own bonds (17%)", "modes": 1, "harmonic_per_cm": {"r²SCAN+rVV10": 983, "rev-vdW-DF2": 976, "PBEsol": 991}}, {"assignment": "Si–O stretch of OH on Si", "at": "O98 O105 O106", "share_percent": 51, "mixed_with": "bend of OH on Si (29%); motion of the slab's own bonds (20%)", "modes": 5, "harmonic_per_cm": {"r²SCAN+rVV10": 915, "rev-vdW-DF2": 894, "PBEsol": 905}, "range_per_cm": [891, 957], "harmonic_with_D_per_cm": 873, "bond_Å": {"r²SCAN+rVV10": 1.63, "rev-vdW-DF2": 1.644, "PBEsol": 1.641}, "force_constant_eV_per_Å2": 26.4}], "strongest_left_out_for_their_coupling": ["torsion of OH on Si"], "agreement": "rev-vdW-DF2's wavenumbers lie a mean 2.8% below r²SCAN+rVV10's, and it agrees on the order of 2 of 2 pairs of bands 20 to 200 cm⁻¹ apart. PBEsol's wavenumbers lie a mean 2.7% below r²SCAN+rVV10's, and it agrees on the order of 2 of 2 pairs of bands 20 to 200 cm⁻¹ apart."}, "after_the_step": {"moving_atoms": "RuSi₃C₇H₁₃O₃", "modes_given": "52 of 81", "bands": [{"assignment": "O–H stretch of weakly hydrogen-bonded OH on Ru and Si", "at": "O105", "modes": 1, "harmonic_per_cm": {"r²SCAN+rVV10": 3630, "rev-vdW-DF2": 3477, "PBEsol": 3461}, "with_anharmonicity_per_cm": 3424, "harmonic_with_D_per_cm": 2645, "bond_Å": {"r²SCAN+rVV10": 0.972, "rev-vdW-DF2": 0.984, "PBEsol": 0.986}, "force_constant_eV_per_Å2": 45.7, "hydrogen_bond": "2.28 Å from H to O"}, {"assignment": "O–H stretch of weakly hydrogen-bonded OH on Si", "at": "O106", "modes": 1, "harmonic_per_cm": {"r²SCAN+rVV10": 3414, "rev-vdW-DF2": 3240, "PBEsol": 3187}, "with_anharmonicity_per_cm": 3156, "harmonic_with_D_per_cm": 2490, "bond_Å": {"r²SCAN+rVV10": 0.98, "rev-vdW-DF2": 0.994, "PBEsol": 0.998}, "force_constant_eV_per_Å2": 40.5, "hydrogen_bond": "2.48 Å from H to the metal atom Ru"}, {"assignment": "antisymmetric C–H stretch of CH₂ on C and Ru", "at": "C130 C136", "modes": 2, "harmonic_per_cm": {"r²SCAN+rVV10": 3153, "rev-vdW-DF2": 3064, "PBEsol": 3070}, "range_per_cm": [3145, 3159], "with_anharmonicity_per_cm": 3021, "harmonic_with_D_per_cm": 2345, "normal_intensity_km_per_mol": {"r²SCAN+rVV10": 3.2, "rev-vdW-DF2": 3.4, "PBEsol": 2.7}, "in_plane_intensity_km_per_mol": {"PBEsol": 17}, "bond_Å": {"r²SCAN+rVV10": 1.087, "rev-vdW-DF2": 1.096, "PBEsol": 1.099}, "force_constant_eV_per_Å2": 31.3}, {"assignment": "C–H stretch of CH on two C and Ru", "at": "C133", "share_percent": 56, "mixed_with": "antisymmetric C–H stretch of CH₃ on C (44%)", "modes": 1, "harmonic_per_cm": {"r²SCAN+rVV10": 3114, "rev-vdW-DF2": 3030, "PBEsol": 3046}, "with_anharmonicity_per_cm": 2985, "harmonic_with_D_per_cm": 2306, "normal_intensity_km_per_mol": {"r²SCAN+rVV10": 8.5, "rev-vdW-DF2": 7.2, "PBEsol": 1.5}, "in_plane_intensity_km_per_mol": {"PBEsol": 7.9}, "bond_Å": {"r²SCAN+rVV10": 1.089, "rev-vdW-DF2": 1.098, "PBEsol": 1.1}, "force_constant_eV_per_Å2": 31.0}, {"assignment": "antisymmetric C–H stretch of CH₃ on C", "at": "C132 C135", "modes": 4, "harmonic_per_cm": {"r²SCAN+rVV10": 3084, "rev-vdW-DF2": 2999, "PBEsol": 3018}, "range_per_cm": [3078, 3110], "with_anharmonicity_per_cm": 2956, "harmonic_with_D_per_cm": 2281, "normal_intensity_km_per_mol": {"r²SCAN+rVV10": 4.9, "rev-vdW-DF2": 5.2, "PBEsol": 7.2}, "in_plane_intensity_km_per_mol": {"PBEsol": 22}, "bond_Å": {"r²SCAN+rVV10": 1.093, "rev-vdW-DF2": 1.102, "PBEsol": 1.103}, "force_constant_eV_per_Å2": 29.9}, {"assignment": "symmetric C–H stretch of CH₂ on C and Ru", "at": "C130 C136", "modes": 2, "harmonic_per_cm": {"r²SCAN+rVV10": 3069, "rev-vdW-DF2": 2987, "PBEsol": 2994}, "range_per_cm": [3057, 3077], "with_anharmonicity_per_cm": 2938, "harmonic_with_D_per_cm": 2232, "normal_intensity_km_per_mol": {"r²SCAN+rVV10": 1.6, "rev-vdW-DF2": 0.6, "PBEsol": 1.0}, "in_plane_intensity_km_per_mol": {"PBEsol": 29}, "bond_Å": {"r²SCAN+rVV10": 1.09, "rev-vdW-DF2": 1.098, "PBEsol": 1.1}, "force_constant_eV_per_Å2": 30.9}, {"assignment": "symmetric C–H stretch of CH₃ on C", "at": "C132 C135", "modes": 2, "harmonic_per_cm": {"r²SCAN+rVV10": 3009, "rev-vdW-DF2": 2932, "PBEsol": 2945}, "range_per_cm": [3006, 3012], "with_anharmonicity_per_cm": 2881, "harmonic_with_D_per_cm": 2164, "normal_intensity_km_per_mol": {"r²SCAN+rVV10": 11, "rev-vdW-DF2": 11, "PBEsol": 7.7}, "in_plane_intensity_km_per_mol": {"PBEsol": 29}, "bond_Å": {"r²SCAN+rVV10": 1.094, "rev-vdW-DF2": 1.103, "PBEsol": 1.104}, "force_constant_eV_per_Å2": 29.5}, {"assignment": "scissor of CH₂ on C and Ru", "at": "C130 C136", "share_percent": 42, "mixed_with": "C–C stretch of CH₂ on C and Ru (17%)", "modes": 2, "harmonic_per_cm": {"r²SCAN+rVV10": 1512, "rev-vdW-DF2": 1472, "PBEsol": 1457}, "range_per_cm": [1490, 1515], "normal_intensity_km_per_mol": {"r²SCAN+rVV10": 0.6, "rev-vdW-DF2": 0.7, "PBEsol": 0.2}, "in_plane_intensity_km_per_mol": {"PBEsol": 17}}, {"assignment": "C–C stretch of CH on two C and Ru", "at": "C133", "share_percent": 31, "mixed_with": "bend of CH on two C and Ru (28%); scissor of CH₂ on C and Ru (20%)", "modes": 1, "harmonic_per_cm": {"r²SCAN+rVV10": 1508, "rev-vdW-DF2": 1469, "PBEsol": 1482}, "normal_intensity_km_per_mol": {"r²SCAN+rVV10": 0.1, "rev-vdW-DF2": 0.1, "PBEsol": 0.8}, "in_plane_intensity_km_per_mol": {"PBEsol": 7.6}, "bond_Å": {"r²SCAN+rVV10": 1.43, "rev-vdW-DF2": 1.435, "PBEsol": 1.432}, "force_constant_eV_per_Å2": 27.5}, {"assignment": "antisymmetric deformation of CH₃ on C", "at": "C132 C135", "share_percent": 76, "modes": 4, "harmonic_per_cm": {"r²SCAN+rVV10": 1470, "rev-vdW-DF2": 1427, "PBEsol": 1406}, "range_per_cm": [1458, 1479], "by_field_per_cm": {"normal": 1476, "in_plane": 1468}, "harmonic_with_D_per_cm": 1058, "normal_intensity_km_per_mol": {"r²SCAN+rVV10": 10, "rev-vdW-DF2": 9.0, "PBEsol": 9.7}, "in_plane_intensity_km_per_mol": {"PBEsol": 35}}, {"assignment": "umbrella of CH₃ on C", "at": "C132 C135", "share_percent": 45, "modes": 4, "harmonic_per_cm": {"r²SCAN+rVV10": 1394, "rev-vdW-DF2": 1359, "PBEsol": 1343}, "range_per_cm": [1381, 1405], "normal_intensity_km_per_mol": {"r²SCAN+rVV10": 1.1, "rev-vdW-DF2": 0.9, "PBEsol": 2.4}, "in_plane_intensity_km_per_mol": {"PBEsol": 21}}, {"assignment": "C–C stretch of CH₃ on C", "at": "C132 C135", "share_percent": 33, "modes": 1, "harmonic_per_cm": {"r²SCAN+rVV10": 1301, "rev-vdW-DF2": 1268, "PBEsol": 1275}, "harmonic_with_D_per_cm": 1287, "normal_intensity_km_per_mol": {"r²SCAN+rVV10": 1.0, "rev-vdW-DF2": 1.0, "PBEsol": 1.0}, "in_plane_intensity_km_per_mol": {"PBEsol": 0.1}, "bond_Å": {"r²SCAN+rVV10": 1.503, "rev-vdW-DF2": 1.507, "PBEsol": 1.5}, "force_constant_eV_per_Å2": 19.8}, {"assignment": "bend of CH on two C and Ru", "at": "C133", "share_percent": 35, "mixed_with": "C–C stretch of CH₃ on C (23%)", "modes": 1, "harmonic_per_cm": {"r²SCAN+rVV10": 1210, "rev-vdW-DF2": 1180, "PBEsol": 1172}, "normal_intensity_km_per_mol": {"r²SCAN+rVV10": 0.0, "rev-vdW-DF2": 0.0, "PBEsol": 0.0}, "in_plane_intensity_km_per_mol": {"PBEsol": 0.3}}, {"assignment": "rock of CH₃ on C", "at": "C132 C135", "share_percent": 31, "mixed_with": "rock of CH₂ on C and Ru (20%)", "modes": 1, "harmonic_per_cm": {"r²SCAN+rVV10": 1083, "rev-vdW-DF2": 1049, "PBEsol": 1038}}, {"assignment": "Si–O stretch of O on Ru and Si", "at": "O98", "share_percent": 60, "mixed_with": "motion of the slab's own bonds (16%)", "modes": 1, "harmonic_per_cm": {"r²SCAN+rVV10": 1075, "rev-vdW-DF2": 1042, "PBEsol": 1054}, "harmonic_with_D_per_cm": 1071, "bond_Å": {"r²SCAN+rVV10": 1.581, "rev-vdW-DF2": 1.594, "PBEsol": 1.591}, "force_constant_eV_per_Å2": 31.9}, {"assignment": "wag of CH₂ on C and Ru", "at": "C130 C136", "share_percent": 48, "modes": 1, "harmonic_per_cm": {"r²SCAN+rVV10": 1057, "rev-vdW-DF2": 1029, "PBEsol": 1023}, "normal_intensity_km_per_mol": {"r²SCAN+rVV10": 0.1, "rev-vdW-DF2": 57, "PBEsol": 0.0}}, {"assignment": "bend of OH on Ru and Si", "at": "O105", "share_percent": 49, "mixed_with": "rock of CH₃ on C (29%)", "modes": 1, "harmonic_per_cm": {"r²SCAN+rVV10": 1043, "rev-vdW-DF2": 1026, "PBEsol": 1033}, "normal_intensity_km_per_mol": {"r²SCAN+rVV10": 0.1, "rev-vdW-DF2": 16, "PBEsol": 1.3}}, {"assignment": "rock of CH₃ on C", "at": "C132 C135", "share_percent": 58, "modes": 4, "harmonic_per_cm": {"r²SCAN+rVV10": 1040, "rev-vdW-DF2": 1010, "PBEsol": 995}, "range_per_cm": [993, 1042], "harmonic_with_D_per_cm": 851}, {"assignment": "rock of CH₂ on C and Ru", "at": "C130 C136", "share_percent": 30, "mixed_with": "wag of CH₂ on C and Ru (25%)", "modes": 1, "harmonic_per_cm": {"r²SCAN+rVV10": 1022, "rev-vdW-DF2": 994, "PBEsol": 988}}, {"assignment": "wag of CH₂ on C and Ru", "at": "C136", "share_percent": 55, "mixed_with": "bend of OH on Si (22%)", "modes": 1, "harmonic_per_cm": {"r²SCAN+rVV10": 1004, "rev-vdW-DF2": 983, "PBEsol": 976}, "normal_intensity_km_per_mol": {"r²SCAN+rVV10": 0.0, "rev-vdW-DF2": 0.0, "PBEsol": 0.0}}, {"assignment": "Si–O stretch of OH on Si", "at": "O106", "share_percent": 47, "mixed_with": "wag of CH₂ on C and Ru (25%); motion of the slab's own bonds (16%)", "modes": 1, "harmonic_per_cm": {"r²SCAN+rVV10": 962, "rev-vdW-DF2": 935, "PBEsol": 934}, "bond_Å": {"r²SCAN+rVV10": 1.622, "rev-vdW-DF2": 1.635, "PBEsol": 1.632}, "force_constant_eV_per_Å2": 26.8}, {"assignment": "bend of CH on two C and Ru", "at": "C133", "modes": 1, "harmonic_per_cm": {"r²SCAN+rVV10": 934, "rev-vdW-DF2": 903, "PBEsol": 898}, "normal_intensity_km_per_mol": {"r²SCAN+rVV10": 0.3, "rev-vdW-DF2": 0.4, "PBEsol": 3.4}}, {"assignment": "Si–O stretch of OH on Si", "at": "O106", "share_percent": 34, "mixed_with": "bend of OH on Si (27%)", "modes": 1, "harmonic_per_cm": {"r²SCAN+rVV10": 913, "rev-vdW-DF2": 891, "PBEsol": 892}, "bond_Å": {"r²SCAN+rVV10": 1.622, "rev-vdW-DF2": 1.635, "PBEsol": 1.632}, "force_constant_eV_per_Å2": 26.8}, {"assignment": "C–C stretch of CH₃ on C", "at": "C132 C135", "share_percent": 50, "modes": 1, "harmonic_per_cm": {"r²SCAN+rVV10": 883, "rev-vdW-DF2": 860, "PBEsol": 868}, "bond_Å": {"r²SCAN+rVV10": 1.503, "rev-vdW-DF2": 1.507, "PBEsol": 1.5}, "force_constant_eV_per_Å2": 19.8}, {"assignment": "skeletal bend at C on three C and Ru", "at": "C131 C134", "share_percent": 24, "mixed_with": "C–C stretch of CH₃ on C (18%)", "modes": 1, "harmonic_per_cm": {"r²SCAN+rVV10": 874, "rev-vdW-DF2": 849, "PBEsol": 851}}, {"assignment": "Si–O stretch of OH on Ru and Si", "at": "O105", "share_percent": 79, "modes": 1, "harmonic_per_cm": {"r²SCAN+rVV10": 868, "rev-vdW-DF2": 839, "PBEsol": 848}, "harmonic_with_D_per_cm": 870, "bond_Å": {"r²SCAN+rVV10": 1.654, "rev-vdW-DF2": 1.667, "PBEsol": 1.664}, "force_constant_eV_per_Å2": 22.0}, {"assignment": "twist of CH₂ on C and Ru", "at": "C130 C136", "share_percent": 48, "mixed_with": "rock of CH₂ on C and Ru (40%)", "modes": 2, "harmonic_per_cm": {"r²SCAN+rVV10": 851, "rev-vdW-DF2": 824, "PBEsol": 820}, "range_per_cm": [832, 858], "harmonic_with_D_per_cm": 626, "normal_intensity_km_per_mol": {"r²SCAN+rVV10": 2.0, "rev-vdW-DF2": 2.6, "PBEsol": 0.7}}, {"assignment": "skeletal bend at C on three C and Ru", "at": "C131 C134", "share_percent": 35, "mixed_with": "symmetric Ru–C stretch of C on three C and Ru (25%); C–C stretch of CH₃ on C (17%)", "modes": 1, "harmonic_per_cm": {"r²SCAN+rVV10": 616, "rev-vdW-DF2": 595, "PBEsol": 600}, "harmonic_with_D_per_cm": 551, "normal_intensity_km_per_mol": {"r²SCAN+rVV10": 0.0, "rev-vdW-DF2": 0.1, "PBEsol": 1.1}, "in_plane_intensity_km_per_mol": {"PBEsol": 0.7}}, {"assignment": "torsion of OH on Si", "at": "O106", "share_percent": 38, "mixed_with": "skeletal bend at C on three C and Ru (29%)", "coupling_percent": 6, "modes": 1, "harmonic_per_cm": {"r²SCAN+rVV10": 577, "rev-vdW-DF2": 570, "PBEsol": 588}}, {"assignment": "skeletal bend at C on three C and Ru", "at": "C131 C134", "share_percent": 45, "modes": 2, "harmonic_per_cm": {"r²SCAN+rVV10": 544, "rev-vdW-DF2": 530, "PBEsol": 535}, "range_per_cm": [538, 560]}, {"assignment": "Ru–C stretch of CH₂ on C and Ru", "at": "C130 C136", "share_percent": 44, "mixed_with": "skeletal bend at C on three C and Ru (22%)", "modes": 2, "harmonic_per_cm": {"r²SCAN+rVV10": 485, "rev-vdW-DF2": 472, "PBEsol": 488}, "range_per_cm": [483, 488], "harmonic_with_D_per_cm": 453, "normal_intensity_km_per_mol": {"r²SCAN+rVV10": 0.7, "rev-vdW-DF2": 0.8, "PBEsol": 1.0}, "bond_Å": {"r²SCAN+rVV10": 2.1, "rev-vdW-DF2": 2.108, "PBEsol": 2.088}, "force_constant_eV_per_Å2": 7.6}, {"assignment": "Ru–C stretch of CH on two C and Ru", "at": "C133", "share_percent": 31, "mixed_with": "skeletal bend at C on three C and Ru (19%); skeletal bend at Ru on five C and two O (15%)", "modes": 1, "harmonic_per_cm": {"r²SCAN+rVV10": 462, "rev-vdW-DF2": 446, "PBEsol": 451}, "harmonic_with_D_per_cm": 417, "normal_intensity_km_per_mol": {"r²SCAN+rVV10": 0.0, "rev-vdW-DF2": 0.0, "PBEsol": 0.0}, "in_plane_intensity_km_per_mol": {"PBEsol": 1.3}, "bond_Å": {"r²SCAN+rVV10": 2.137, "rev-vdW-DF2": 2.148, "PBEsol": 2.13}, "force_constant_eV_per_Å2": 8.6}, {"assignment": "skeletal bend at C on three C and Ru", "at": "C131 C134", "share_percent": 52, "mixed_with": "skeletal bend at Ru on five C and two O (21%)", "modes": 1, "harmonic_per_cm": {"r²SCAN+rVV10": 439, "rev-vdW-DF2": 423, "PBEsol": 413}, "harmonic_with_D_per_cm": 371, "normal_intensity_km_per_mol": {"r²SCAN+rVV10": 0.0, "rev-vdW-DF2": 0.0, "PBEsol": 0.0}, "in_plane_intensity_km_per_mol": {"PBEsol": 0.2}}], "strongest_left_out_for_their_coupling": ["bend of OH on Ru and Si", "Ru–O stretch of OH on Ru and Si", "skeletal bend at Ru on five C and two O"], "agreement": "rev-vdW-DF2's wavenumbers lie a mean 2.9% below r²SCAN+rVV10's, and it agrees on the order of 112 of 112 pairs of bands 20 to 200 cm⁻¹ apart. PBEsol's wavenumbers lie a mean 2.8% below r²SCAN+rVV10's, and it agrees on the order of 112 of 112 pairs of bands 20 to 200 cm⁻¹ apart."}, "difference_spectrum": {"about": "r²SCAN+rVV10's harmonic spectrum of the moving groups alone, after the step less before, for a field along the normal, with Gaussian lines 20 cm⁻¹ wide at half height. These are its largest peaks above 1150 cm⁻¹ that come from the bands given, each as the km/mol of one line of the same height. A band that only shifts makes a loss beside a gain, though one of the two can be too low or too weak to be listed. Gases aren't included. Nor are any groups that were held, whose intensities can change by as much or more, as an adsorbate screens or turns them.", "peaks": [{"per_cm": 3773, "loss": 8.9, "mostly": "O–H stretch of weakly hydrogen-bonded OH on Si"}, {"per_cm": 3697, "mostly": "O–H stretch of weakly hydrogen-bonded OH on Si"}, {"per_cm": 3630, "mostly": "O–H stretch of weakly hydrogen-bonded OH on Ru and Si"}, {"per_cm": 3414, "mostly": "O–H stretch of weakly hydrogen-bonded OH on Si"}, {"per_cm": 3150, "gain": 2.3, "mostly": "antisymmetric C–H stretch of CH₂ on C and Ru"}, {"per_cm": 3114, "gain": 8.7, "mostly": "C–H stretch of CH on two C and Ru"}, {"per_cm": 3078, "gain": 5.6, "mostly": "antisymmetric C–H stretch of CH₃ on C"}, {"per_cm": 3008, "mostly": "symmetric C–H stretch of CH₃ on C"}, {"per_cm": 1477, "gain": 9.0, "mostly": "antisymmetric deformation of CH₃ on C"}, {"per_cm": 1301, "gain": 1.0, "mostly": "C–C stretch of CH₃ on C"}], "held_groups": "By PBEsol's forces in fields of ±0.1 V/Å, and with each bond as a local mode, the held bonds' stretches' summed normal intensity goes from 35 to 36 km/mol for 5 O–H."}, "run_times": ["r²SCAN+rVV10 relaxation in VASP, after a rough warm-up in PBEsol, 2 runs (112 to 130 atoms): 509 to 1,080 s each on 32 vCPUs (AMD EPYC).", "r²SCAN+rVV10 force constants and dipole derivatives by finite differences in VASP, after a rough warm-up in PBEsol, 12 runs (112 to 130 atoms): 931 to 9,488 s each on 32 vCPUs (AMD EPYC, Intel Xeon).", "rev-vdW-DF2 relaxation in VASP, after a rough warm-up in PBEsol, 2 runs (112 to 130 atoms): 1,349 to 2,046 s each on 16 vCPUs (AMD EPYC).", "rev-vdW-DF2 force constants and dipole derivatives by finite differences in VASP, after a rough warm-up in PBEsol, 8 runs (112 to 130 atoms): 891 to 11,355 s each on 16 vCPUs (AMD EPYC).", "PBEsol relaxation in VASP, after a rough warm-up in PBEsol, 2 runs (112 to 130 atoms): 649 to 1,341 s each on 16 vCPUs (AMD EPYC, Intel Xeon).", "PBEsol force constants and dipole derivatives by finite differences in VASP, after a rough warm-up in PBEsol, 8 runs (112 to 130 atoms): 567 to 6,261 s each on 16 vCPUs (AMD EPYC).", "PBEsol Born charges by perturbation theory in VASP, after a rough warm-up in PBEsol, 2 runs (112 to 130 atoms): 2,656 to 2,973 s each on 16 vCPUs (AMD EPYC, Intel Xeon).", "PBEsol forces in two fields along the normal in VASP, after a rough warm-up in PBEsol, 2 runs (112 to 130 atoms): 276 to 670 s each on 16 vCPUs (AMD EPYC)."]}